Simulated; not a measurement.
{"formula": "Tl", "space_group": "P6_3/mmc", "property": "formation and cohesive energy", "units": {"cohesive energy": "eV per atom"}, "notes": ["The measured volume is a single paper's, mostly at room temperature, and other papers' can differ from it by 1 or 2%.", "These energies are for 0 K, without zero-point motion, and without spin–orbit coupling unless their method names it.", "The starting structure is a measured one from the Crystallography Open Database, with 2 atoms in the primitive cell.", "A method without structure_from relaxed the crystal itself. Its time sums all of its runs on this crystal, with any search of magnetic orders. A method with structure_from starts from that ground state, whose runs its time leaves out, and so does one with relaxed_again_from, which then relaxes the crystal by its own method. Runs on elements and free atoms, which many crystals share, are mostly left out too. Machines differ, so like runs' times can differ severalfold. K-points are counted before symmetry."], "calculated": {"meta-GGAs": [{"method": "r²SCAN", "program": "our DFT code", "values": {"cohesive energy": 2.08}, "volume_above_measured_percent": 5.3, "vCPU_hours": 0.062, "longest_run": "Our DFT code, r²SCAN relaxation (2 atoms, 4,332 k-points, 6 steps): 25 s on 4 vCPUs (AMD EPYC)"}, {"method": "r²SCAN", "program": "VASP 6.6.1", "values": {"cohesive energy": 2.08}, "volume_above_measured_percent": 5.3}, {"method": "r²SCAN+rVV10", "program": "our DFT code", "values": {"cohesive energy": 2.35}, "volume_above_measured_percent": 1.6, "vCPU_hours": 0.084, "longest_run": "Our DFT code, r²SCAN+rVV10 relaxation (2 atoms, 1,764 k-points, 8 steps): 19 s on 4 vCPUs (AMD EPYC)"}]}}